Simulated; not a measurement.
{"formula": "Rb3BiSe3", "space_group": "P2_13", "property": "refractive index and optical absorption", "method": {"name": "r²SCAN with spin–orbit coupling, by independent particles, with the shift that would give HSE06's gap without the coupling, and without excitons, local fields or phonons", "program": "dft", "known_error": "In our tests it missed 15 measured gaps of compounds of Tl, Pb or Bi by 0.4 eV on average, mostly too low, and eight refractive indices were 4% too high."}, "notes": ["Each transition is smeared by 0.1 eV, which limits how well an onset is placed.", "The remaining notes are on the crystal's structure and ground state.", "Without spin–orbit coupling, the gap in r²SCAN+rVV10 of a compound of Pb, Bi or Po can be far wider than the real one, as it is in PbTe and Bi₂Te₃.", "With spin–orbit coupling a gap in r²SCAN+rVV10 is usually too narrow, so it needn't be nearer the real one than the gap without."], "caution": "Some of these results are doubtful; see the notes after them.", "values": {"refractive_index_at_long_wavelengths": 2.18, "electronic_permittivity": 4.73, "refractive_index_at_589_nm": 2.42, "abbe_number": null, "onset_of_direct_absorption_at_1_per_μm_eV": 2.58, "onset_above_band_gap_eV": 0.02, "onset_of_direct_absorption_at_10_per_μm_eV": 2.66, "direct_absorption_at_589_nm_per_μm": 0, "efficiency_of_an_ideal_solar_cell_0.5_μm_thick_by_direct_absorption_percent": 11.0}, "structure": {"cell": {"a": 10.08}, "sites": [["Rb", "4a", 0.07, 0.07, 0.07], ["Rb", "4a", 0.3141, 0.3141, 0.3141], ["Rb", "4a", 0.8239, 0.8239, 0.8239], ["Bi", "4a", 0.5343, 0.5343, 0.5343], ["Se", "12b", 0.0015, 0.2177, 0.3893]], "relaxed_in": "r²SCAN+rVV10", "starting_structure": "a calculated one from the Materials Project"}, "ground_state": {"method": "r²SCAN+rVV10", "program": "dft", "energy_above_hull_meV_per_atom": 0, "magnetic_order": "none"}, "notes_on_the_results": {"notes": ["Every transition is moved up by 0.46 eV, which without the coupling would make the least direct gap 2.89 eV, as in HSE06. The coupling narrows r²SCAN's least direct gap by 0.32 eV, to 2.11 eV, which the shift makes 2.58 eV. It narrows r²SCAN's band gap by 0.33 eV, and the same change turns the 2.89 eV in HSE06 into 2.56 eV.", "Up to 10 eV, the mean ε₂, smoothed by 0.1 eV, has peaks of 3.5 at 2.9 eV, 4.2 at 4.9 eV and 6.1 at 6.4 eV.", "The index rises by 0.4820 from 656 to 486 nm, for an Abbe number of 2.9, which doesn't count, since the crystal absorbs at or near those wavelengths.", "Sunlight (AM1.5G) offers 5.5 mA/cm² above the band gap of 2.56 eV, of which a film 500 nm thick on a mirror, with no reflection at its front, absorbs 5.3. With only the radiative loss of a perfect absorber with that gap, a film's efficiency would be 11.0%.", "Without the coupling, by the same functional and shift, absorption would reach 1 per μm at 2.89 eV, which is at its band gap of 2.89 eV; the index at 589 nm would be 2.34; the Abbe number would be 6.5; a film's efficiency would be 5.9%.", "The remaining notes are on the crystal's structure and ground state.", "The ground state's band edges weren't searched for again with spin–orbit coupling, so its gap with that may be too wide."]}, "run_times": {"this_property": ["r²SCAN single point (28 atoms, 3×3×3 k-mesh): 24 s on 4 vCPUs (AMD EPYC).", "r²SCAN single point (28 atoms, 54 k-points): 17 s on 16 vCPUs (AMD EPYC).", "r²SCAN single point with band energies, 3 runs (28 atoms, 3×3×3 k-mesh): from 25 s (bands at 14 k-points) to 44 s (bands at 13 k-points) on 16 vCPUs, summing to 1.7 min.", "HSE06 single point with band energies (28 atoms, 2×2×2 k-mesh, bands at 3 k-points): 43 s on 32 vCPUs (AMD EPYC).", "r²SCAN+SOC single point with band energies (28 atoms, 3×3×3 k-mesh, with a search for the band edges over many further k-points): 39 s on 16 vCPUs (AMD EPYC).", "r²SCAN+SOC single point with independent-particle optics (28 atoms, 3×3×3 k-mesh, 9×9×9 k-mesh for the optics, 706 bands): 19 min on 16 vCPUs (AMD EPYC).", "r²SCAN single point with independent-particle optics (28 atoms, 3×3×3 k-mesh, 9×9×9 k-mesh for the optics, 353 bands): 2.8 min on 16 vCPUs (AMD EPYC).", "r²SCAN single point with independent-particle optics (28 atoms, 3×3×3 k-mesh, 353 bands, k·p interpolation between the k-points): 1.9 min on 4 vCPUs (AMD EPYC).", "Together these used 7.0 vCPU-hours."]}}